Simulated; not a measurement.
{"formula": "RbMgTiBr6", "space_group": "C2/c", "property": "magnetic ground state among collinear orders", "method": {"name": "r²SCAN+U+rVV10 (U = 1.4 eV on Ti)", "program": "dft", "known_error": "On oxides and halides with a U in our tests, it told rightly whether a magnet has a net moment or is an antiferromagnet in 158 of 184, missed measured ordered moments by 0.3 μB on average, and gave an order to 10 of 11 that really have none. Its competing phases and elements may have used any of our builds. Put on one zero, their energies agreed within 0.13 meV per atom in nine of ten, but about one magnetic run in fifty ended in another state."}, "notes": ["The moments are spins alone, and a site's is that within a sphere whose radius is about 0.4 of its atom's shortest bond.", "The crystal's structure is within 0.1 Å of space group P-31c.", "In our tests on five chlorides and bromides, the gap in r²SCAN with a U was up to 1.5 eV too narrow.", "A U can give moments to a compound with one d electron that really has none, as it does the metal SrVO₃, and VO₂, whose ions really pair.", "With a U, an order of the d orbitals can distort a crystal far more than it really does."], "caution": "Some of these results are doubtful; see the notes after them.", "values": {"magnetic_order": "ferromagnetic", "kind_of_order_is_decided_in_this_method": false, "net_moment_μB_per_formula_unit": 1.0, "magnetisation_T": 0.039, "site_moments_μB": {"Ti": 0.89}, "list_of_orders": [{"order": "spins opposed in half of the Ti–Ti pairs at 6.80 Å and none at 8.46 Å", "energy_meV_per_magnetic_atom": -0.1}, {"order": "spins opposed in half of the Ti–Ti pairs at 6.80 Å and half at 8.46 Å", "energy_meV_per_magnetic_atom": -0.1}, {"order": "spins opposed in half of the Ti–Ti pairs at 6.80 Å and all at 8.46 Å", "energy_meV_per_magnetic_atom": -0.1}, {"order": "parallel spins", "energy_meV_per_magnetic_atom": 0}, {"order": "spins opposed in all of the Ti–Ti pairs at 6.80 Å and all at 8.46 Å", "energy_meV_per_magnetic_atom": 0.2}]}, "structure": {"cell": {"a": 6.815, "b": 11.763, "c": 15.011, "beta": 90.28}, "sites": [["Rb", "4a", 0, 0, 0], ["Mg", "4e", 0, 0.3299, 0.25], ["Ti", "4e", 0, 0.6664, 0.25], ["Br", "8f", 0.132, 0.4979, 0.8494], ["Br", "8f", 0.1786, 0.1866, 0.8498], ["Br", "8f", 0.1908, 0.1833, 0.3517]], "relaxed_in": "r²SCAN+U+rVV10 (U = 1.4 eV on Ti)", "starting_structure": "a calculated one from the Alexandria database"}, "ground_state": {"method": "r²SCAN+U+rVV10", "program": "dft", "energy_above_hull_meV_per_atom": 33}, "notes_on_the_results": {"notes": ["By their coarse meshes of k-points, the list's energies can be several meV off.", "The lowest orders that were compared lie within 1 meV per magnetic atom of each other, so in this method the crystal would order only below about 10 K, if at all, unless other pairs of spins couple more strongly.", "The crystal's relaxation began in space group P-31c with 18 atoms in the primitive cell, and didn't keep that symmetry.", "The magnetic order is undecided, since the lowest states are too close to rank with confidence. One of them has opposed spins and no net moment, and the values are for another.", "This is the lowest state found from ten collinear starts. The list's distances and energies, per Ti, are from rougher runs with fewer k-points, on the structure relaxed from parallel spins. The differences below zero are too small for those runs to tell, and the lowest had no final run. In the rougher runs, an opposed order at −0.1 meV per Ti has a gap in r²SCAN+U+rVV10 that is 0.13 eV wider than parallel spins'. The list leaves out further states, from 0.0 up.", "The electrons with a U may settle in several states, and this is the lowest that a search found in this cell. The orbitals with a U have less symmetry than the starting structure, and the atoms were free to follow."]}}